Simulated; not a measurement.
{"formula": "Ba2MgFeO6", "space_group": "Fm-3m", "property": "band gap", "method": {"name": "HSE06, without phonons or spin–orbit coupling", "program": "dft", "known_error": "In our tests HSE06 and r²SCAN disagreed on which magnets are half-metals, as on Co₂MnSi and Co₂FeSi, and we have no test of one spin's gap against measurement."}, "notes": ["HSE06 exaggerates a metal's splitting of the spins, and can make a half-metal of one that really has no such gap, or no moments.", "The calculation keeps the crystal's symmetry, so it could miss a gap that needs orbitals or charges to order, or atoms to pair.", "The remaining notes are on the crystal's structure and ground state.", "r²SCAN+U can choose the wrong magnetic order, or give one to a crystal that really has none."], "caution": "The crystal's structure or ground state is in some doubt; see the notes after the results.", "structure": {"cell": {"a": 7.975}, "sites": [["Ba", "8c", 0.25, 0.25, 0.25], ["Mg", "4a", 0, 0, 0], ["Fe", "4b", 0.5, 0.5, 0.5], ["O", "24e", 0.2655, 0, 0]], "relaxed_in": "r²SCAN+U (U = 2.5 eV on Fe)", "starting_structure": "a calculated one from the Alexandria database"}, "values": {"band_gap_eV": 0.0, "gap_of_one_spin_eV": 2.09}, "ground_state": {"method": "r²SCAN+U", "program": "dft", "energy_above_hull_meV_per_atom": 100, "band_gap_eV": 0.0, "magnetic_order": "ferromagnetic"}, "notes_on_the_results": {"notes": ["It is a half-metal in HSE06: the majority spin has a gap of 2.09 eV, with the Fermi level about 0.7 eV above the gap's lower edge.", "In r²SCAN+U it is a half-metal too.", "The remaining notes are on the crystal's structure and ground state.", "The Fe ions lie on a symmetry axis and, by a rough count from the net moment, may have their d level partly filled. Uniform strains that split it led to no clearly lower state, but no run started from a Jahn–Teller distortion that alternates from ion to ion. So r²SCAN+U could have missed a gap that needs such a distortion, or an order of the orbitals or charges.", "The crystal comes out as a metal with its U, which suits insulators: a U favours moments, and an order of charges or orbitals that would open a gap can be missed."]}, "run_times": {"this_property": ["HSE06 single point with band energies, 2 runs (10 atoms, 5×5×5 k-mesh, bands at 5 k-points, spin-polarised): 27 to 32 s each on 16 vCPUs (AMD EPYC).", "PBEsol+U single point, 6 runs (10 atoms, 3×3×3 k-mesh, spin-polarised): 6 to 8 s each on 4 vCPUs (AMD EPYC), summing to 42 s.", "PBEsol+U search for the lowest filling of the orbitals (10 atoms, 3×3×3 k-mesh, spin-polarised, light settings): 12 s on 4 vCPUs (AMD EPYC).", "Together these used 19 vCPU-minutes."]}}